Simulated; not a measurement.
{"formula": "ScNiIr", "space_group": "Imma", "property": "electric field gradients and quadrupole couplings", "method": {"name": "r²SCAN", "program": "our DFT code", "known_error": "These runs use's own PAW data, which differ from the ground state's."}, "notes": ["The gradients are for atoms at rest. Vzz is the tensor's principal value of largest size. A coupling is the size of eQVzz/h, for the isotope's tabulated quadrupole moment Q (Stone, IAEA, INDC(NDS)-0833, 2021).", "Spin–orbit coupling is left out, which can move the gradients at and beside Ir. In our tests it moved some heavy elements' by next to nothing, and Bi's in Bi₂Se₃ by over half."], "caution": "Some of these results are doubtful; see the notes after them.", "structure": {"cell": {"a": 4.817, "b": 5.252, "c": 7.076}, "sites": [["Sc", "4e", 0, 0.25, 0.6214], ["Ni", "4c", 0.25, 0.25, 0.25], ["Ir", "4a", 0, 0, 0]], "relaxed_in": "r²SCAN", "starting_structure": "a calculated one from the Alexandria database"}, "values": {"sites": {"Sc": {"Vzz_1e21_V_per_m2": -1.17, "asymmetry": 0.82, "isotope": "45Sc", "quadrupole_coupling_size_MHz": 6.22, "highest_NQR_line_MHz": 1.24}, "Ni": {"Vzz_1e21_V_per_m2": -2.59, "asymmetry": 0.01, "isotope": "61Ni", "quadrupole_coupling_size_MHz": 10.1, "highest_NQR_line_MHz": 5.07}, "Ir": {"Vzz_1e21_V_per_m2": -26.4, "asymmetry": 0.26, "Vzz_axis": "at 44° to its shortest bond (to Ni)", "isotope": "191Ir", "quadrupole_coupling_size_MHz": 521, "highest_NQR_line_MHz": 263}}}, "ground_state": {"method": "r²SCAN", "program": "our DFT code", "energy_above_hull_meV_per_atom": 20, "magnetic_order": "none"}, "notes_on_the_results": {"notes": ["By Löwdin's projections in our DFT code, Ir's d orbitals hold 8.11 electrons, and dxy + dx²−y² − (dxz + dyz)/2 − dz² is +0.19, with z along the axis of Vzz. These counts move charge from anions to cations, so they compare only between sites with like neighbours, and to about 0.03 electron. A positive imbalance makes Vzz more positive, but uneven p orbitals, which aren't counted, often outweigh it.", "The gradient at Ir is less sure than the known error says.", "The gradient at Ni is less sure than the known error says. In our repeats of gradients over 0.3 × 10²¹ V/m² that passed our other checks, our DFT code's and VASP's sizes differed by over a quarter at 17 of 48 sites of Ni, against 4% of the sites of most other elements.", "At Sc and Ni, a coarser mesh of k-points may change the gradient by up to a quarter, or by 0.04 × 10²¹ V/m² where it is small.", "Where the asymmetry is near 1, Vzz's sign and axis say little."]}, "run_times": {"this_property": ["Our DFT code, r²SCAN single point with electric field gradients (6 atoms, 4,320 k-points): 64 s on 4 vCPUs (Intel Xeon).", "Our DFT code, r²SCAN single point with electric field gradients on a coarser k-mesh as a check (6 atoms, 2,025 k-points): 50 s on 4 vCPUs (Intel Xeon).", "Our DFT code, r²SCAN single point (6 atoms, 10×10×10 k-mesh): 24 s on 4 vCPUs (AMD EPYC).", "Together these used 9.2 vCPU-minutes."]}}